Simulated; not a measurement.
{"pair": "Cu–As", "atomic_numbers": [29, 33], "series": ["Short-range repulsion between Cu and another atom", "Short-range repulsion between As and another atom"], "about": "The energy of two neutral atoms as they're pushed together, over that of the separate atoms in the same method. It sets how an ion scatters and slows in plasma etching, sputtering and implantation. Each value is that of the lowest electronic state found with the nuclei at rest. A real collision can be too fast to stay in that state, and can eject electrons, and in a solid the neighbours change the last few eV.", "method": "All-electron calculations in PySCF, spin-unrestricted, with scalar relativity (spin-free X2C), Gaussian nuclei, density fitting and no spin–orbit coupling. The basis is Dyall's uncontracted all-electron triple-zeta one, to which we added even-tempered diffuse functions, and d and f functions in its gaps. It has no counterpoise correction. Of the functionals, r²SCAN is the main one, and only ωB97M-V has a term for dispersion.", "search": "At each distance r²SCAN searched the spins and the numbers of filled σ, π, δ and φ orbitals, in the like double-zeta basis, with real orbitals and the symmetry C2v. It moved one electron at a time, tried the neighbouring distances' configurations and orbitals, and tried opposite spins on the two atoms. The other methods ranked up to twelve of its configurations within 2 eV of its lowest, in that basis. Its own lowest few and each of theirs were then run in the triple-zeta basis, where each method gives its lowest. They all start from r²SCAN's orbitals, so they can miss a state that it puts higher or lacks, as where Hartree–Fock would part the two spins further, or slide into another of the same symmetry. No solution's stability was tested, so one may be a saddle point, and too high. For each free atom, up to eight within 2 eV were run in every method. A d-block atom was also run from every high-spin filling of its s and d orbitals, and of their hybrids. Under about 100 eV, Hartree–Fock then made a like search of its own for the pair, and gives the lower of its two results. MP2 and CCSD(T) weren't run on that search's states.", "correlated_methods": "CCSD(T) is unrestricted MP2 in the triple-zeta basis, plus the difference between CCSD(T) and MP2 in the double-zeta one, without its highest empty orbitals. For the pair it's the lowest over the configurations that are lowest in r²SCAN, ωB97M-V or MP2. A run with an amplitude over 0.6 has broken down, and isn't counted, for the pair or for an atom. CCSD(T) also needs the same Hartree–Fock determinant in both bases. So under 100 eV it isn't given where a jump in the difference between their MP2 correlation energies suggests otherwise, as at about 0.2% of points. MP2 and CCSD(T) correlate the outer 32 of the 62 electrons, and are given only at distances where a gap still lies between those and the rest. In MP2 tests of four heavy pairs that freeze shallow shells, that raised the repulsion by up to 4% at 20 to 110 eV, and by up to 16% at a few eV.", "formulas": "ZBL, Kr–C and Molière aren't calculations of this pair. They're the general screened Coulomb formulas that simulators of sputtering and implantation use, with the last two on Firsov's screening length, as in SDTrimSP's manual (Mutzke et al., report IPP 2019-02).", "numerical_checks": "A sample of 89 pairs was searched again, about twice as widely. Atoms with open d shells are the hardest to search, and there is one such atom in 39 of those pairs, and two in 14. Of the sample's 1845 distances, the second search was over 0.05 eV lower at 5 (at worst by 0.08 eV, for Mg–La at 2.2 Å, or 4% of its energy of 2.11 eV), and the first at 4 (at worst by 0.12 eV, for Br–Zr at 2 Å, or 7.1% of its energy of -1.67 eV). At 24 test geometries of 12 pairs, a much finer grid, exact integrals on the same density, and dropping fewer nearly dependent functions each moved r²SCAN's repulsion by at most 0.004 eV, and at most 0.7%.", "lab_check": "This sort of pair hasn't been checked against measurements, which we have only for pairs of noble gases. Pairs of noble gases missed our check against 26 curves of 14 pairs, which were fitted to the scattering of fast beams between 1954 and 1974, and mostly come from one review (Leonas, Sov. Phys. Usp. 15, 266 (1973)). At the middles of those curves, from 0.4 to 78 eV, r²SCAN's closest approach is off by a mean 5.4% (the mark was 5%, the signed mean is +3.7% and the worst 13%), CCSD(T)'s by 5.4% and the ZBL formula's by 9.7%. In its changes between pairs, of a mean 0.61 Å, r²SCAN is off by 21% (the mark was a third), with the right sign in 219 of the 222 over 0.1 Å.", "free_atoms_in_r²SCAN": {"Cu": {"spin": 1, "highest_filled_level_eV": -4.91}, "As": {"spin": 3, "highest_filled_level_eV": -6.31}}, "energies_eV": [{"distance_Å": 0.25, "r²SCAN": 9797.2, "LDA": 9776.7, "PBE0": 9792.0, "ωB97M-V": 9796.7, "Hartree–Fock": 9800.5, "MP2": 9804.8, "CCSD(T)": 9802.6, "ZBL": 10033.3, "Kr–C": 9937.6, "Molière": 9931.7}, {"distance_Å": 0.3, "r²SCAN": 6449.3, "LDA": 6433.2, "PBE0": 6445.5, "ωB97M-V": 6449.6, "Hartree–Fock": 6451.9, "ZBL": 6508.0, "Kr–C": 6496.1, "Molière": 6718.8}, {"distance_Å": 0.35, "r²SCAN": 4292.6, "LDA": 4280.6, "PBE0": 4289.3, "ωB97M-V": 4292.8, "Hartree–Fock": 4292.1, "ZBL": 4406.1, "Kr–C": 4421.8, "Molière": 4757.0}, {"distance_Å": 0.4, "r²SCAN": 2914.1, "LDA": 2905.3, "PBE0": 2911.8, "ωB97M-V": 2914.6, "Hartree–Fock": 2912.3, "ZBL": 3084.5, "Kr–C": 3104.2, "Molière": 3478.0}, {"distance_Å": 0.45, "r²SCAN": 2058.0, "LDA": 2051.3, "PBE0": 2056.6, "ωB97M-V": 2059.0, "Hartree–Fock": 2056.4, "ZBL": 2218.3, "Kr–C": 2233.8, "Molière": 2602.4}, {"distance_Å": 0.5, "r²SCAN": 1503.0, "LDA": 1496.4, "PBE0": 1502.7, "ωB97M-V": 1504.6, "Hartree–Fock": 1505.2, "ZBL": 1630.8, "Kr–C": 1640.8, "Molière": 1980.9}, {"distance_Å": 0.6, "r²SCAN": 833.4, "LDA": 828.2, "PBE0": 833.5, "ωB97M-V": 834.9, "Hartree–Fock": 837.7, "ZBL": 928.3, "Kr–C": 930.2, "Molière": 1190.1}, {"distance_Å": 0.7, "r²SCAN": 481.3, "LDA": 477.9, "PBE0": 481.5, "ωB97M-V": 482.3, "Hartree–Fock": 483.3, "MP2": 482.9, "CCSD(T)": 482.1, "ZBL": 556.7, "Kr–C": 555.4, "Molière": 739.1}, {"distance_Å": 0.8, "r²SCAN": 285.6, "LDA": 282.9, "PBE0": 286.4, "ωB97M-V": 286.7, "Hartree–Fock": 289.1, "MP2": 287.6, "CCSD(T)": 286.6, "ZBL": 347.1, "Kr–C": 344.8, "Molière": 469.4}, {"distance_Å": 0.9, "r²SCAN": 166.6, "LDA": 164.3, "PBE0": 167.2, "ωB97M-V": 167.5, "Hartree–Fock": 169.4, "MP2": 166.9, "CCSD(T)": 166.8, "ZBL": 223.0, "Kr–C": 220.4, "Molière": 303.1}, {"distance_Å": 1.0, "r²SCAN": 97.89, "LDA": 96.23, "PBE0": 98.55, "ωB97M-V": 98.87, "Hartree–Fock": 100.1, "MP2": 98.32, "CCSD(T)": 98.15, "ZBL": 146.8, "Kr–C": 144.1, "Molière": 198.2}, {"distance_Å": 1.1, "r²SCAN": 58.91, "LDA": 57.5, "PBE0": 59.54, "ωB97M-V": 59.77, "Hartree–Fock": 61.15, "MP2": 59.35, "CCSD(T)": 59.24, "ZBL": 98.69, "Kr–C": 95.87, "Molière": 130.9}, {"distance_Å": 1.2, "r²SCAN": 35.66, "LDA": 34.26, "PBE0": 36.38, "ωB97M-V": 36.6, "Hartree–Fock": 38.48, "MP2": 36.05, "CCSD(T)": 36.17, "ZBL": 67.58, "Kr–C": 64.63, "Molière": 87.22}, {"distance_Å": 1.3, "r²SCAN": 21.34, "LDA": 20.05, "PBE0": 22.05, "ωB97M-V": 22.21, "Hartree–Fock": 24.75, "MP2": 21.64, "CCSD(T)": 21.91, "ZBL": 47.06, "Kr–C": 44.04, "Molière": 58.51}, {"distance_Å": 1.4, "r²SCAN": 12.33, "LDA": 11.14, "PBE0": 13.02, "ωB97M-V": 13.14, "Hartree–Fock": 15.88, "MP2": 12.59, "CCSD(T)": 12.95, "ZBL": 33.27, "Kr–C": 30.26, "Molière": 39.48}, {"distance_Å": 1.5, "r²SCAN": 6.592, "LDA": 5.481, "PBE0": 7.252, "ωB97M-V": 7.337, "Hartree–Fock": 10.15, "MP2": 6.824, "CCSD(T)": 7.222, "ZBL": 23.86, "Kr–C": 20.93, "Molière": 26.78}, {"distance_Å": 1.6, "r²SCAN": 2.923, "LDA": 1.896, "PBE0": 3.548, "ωB97M-V": 3.603, "Hartree–Fock": 6.39, "MP2": 3.168, "CCSD(T)": 3.552, "ZBL": 17.33, "Kr–C": 14.56, "Molière": 18.25}, {"distance_Å": 1.8, "r²SCAN": -0.832, "LDA": -1.708, "PBE0": -0.294, "ωB97M-V": -0.279, "Hartree–Fock": 2.269, "MP2": -0.504, "CCSD(T)": -0.236, "ZBL": 9.461, "Kr–C": 7.142, "Molière": 8.566}, {"distance_Å": 2.0, "r²SCAN": -2.137, "LDA": -2.889, "PBE0": -1.695, "ωB97M-V": -1.703, "Hartree–Fock": 0.508, "MP2": -1.726, "CCSD(T)": -1.598, "ZBL": 5.373, "Kr–C": 3.553, "Molière": 4.071}], "closest_approach": {"about": "The turning point of a head-on collision with that energy in the centre-of-mass frame, by interpolating each method's energies.", "values": [{"energy_eV": 1, "distance_Å": {"r²SCAN": 1.678, "LDA": 1.635, "PBE0": 1.708, "ωB97M-V": 1.71, "Hartree–Fock": 1.918, "MP2": 1.692, "CCSD(T)": 1.71, "ZBL": 2.662, "Kr–C": 2.371, "Molière": 2.385}, "formulas'_errors_in_%_of_r²SCAN's_distance": {"ZBL": 58.6, "Kr–C": 41.3, "Molière": 42.1}, "of_the_methods_but_Hartree–Fock": {"spread_in_%_of_r²SCAN's_distance": 4.5, "against_ZBL": "all stop the atoms closer together"}}, {"energy_eV": 3, "distance_Å": {"r²SCAN": 1.597, "LDA": 1.564, "PBE0": 1.619, "ωB97M-V": 1.621, "Hartree–Fock": 1.751, "MP2": 1.606, "CCSD(T)": 1.62, "ZBL": 2.219, "Kr–C": 2.049, "Molière": 2.083}, "formulas'_errors_in_%_of_r²SCAN's_distance": {"ZBL": 38.9, "Kr–C": 28.3, "Molière": 30.4}, "of_the_methods_but_Hartree–Fock": {"spread_in_%_of_r²SCAN's_distance": 3.6, "against_ZBL": "all stop the atoms closer together"}}, {"energy_eV": 10, "distance_Å": {"r²SCAN": 1.435, "LDA": 1.417, "PBE0": 1.447, "ωB97M-V": 1.449, "Hartree–Fock": 1.503, "MP2": 1.439, "CCSD(T)": 1.446, "ZBL": 1.781, "Kr–C": 1.705, "Molière": 1.759}, "formulas'_errors_in_%_of_r²SCAN's_distance": {"ZBL": 24.1, "Kr–C": 18.8, "Molière": 22.5}, "of_the_methods_but_Hartree–Fock": {"spread_in_%_of_r²SCAN's_distance": 2.2, "against_ZBL": "all stop the atoms closer together"}}, {"energy_eV": 30, "distance_Å": {"r²SCAN": 1.234, "LDA": 1.225, "PBE0": 1.239, "ωB97M-V": 1.24, "Hartree–Fock": 1.256, "MP2": 1.236, "CCSD(T)": 1.238, "ZBL": 1.431, "Kr–C": 1.402, "Molière": 1.471}, "formulas'_errors_in_%_of_r²SCAN's_distance": {"ZBL": 15.9, "Kr–C": 13.6, "Molière": 19.2}, "of_the_methods_but_Hartree–Fock": {"spread_in_%_of_r²SCAN's_distance": 1.2, "against_ZBL": "all stop the atoms closer together"}}, {"energy_eV": 100, "distance_Å": {"r²SCAN": 0.996, "LDA": 0.993, "PBE0": 0.997, "ωB97M-V": 0.998, "Hartree–Fock": 1.0, "MP2": 0.997, "CCSD(T)": 0.996, "ZBL": 1.097, "Kr–C": 1.089, "Molière": 1.166}, "formulas'_errors_in_%_of_r²SCAN's_distance": {"ZBL": 10.1, "Kr–C": 9.4, "Molière": 17.1}, "of_the_methods_but_Hartree–Fock": {"spread_in_%_of_r²SCAN's_distance": 0.5, "against_ZBL": "all stop the atoms closer together"}}, {"energy_eV": 300, "distance_Å": {"r²SCAN": 0.791, "LDA": 0.789, "PBE0": 0.791, "ωB97M-V": 0.791, "Hartree–Fock": 0.793, "MP2": 0.792, "CCSD(T)": 0.791, "ZBL": 0.832, "Kr–C": 0.83, "Molière": 0.902}, "formulas'_errors_in_%_of_r²SCAN's_distance": {"ZBL": 5.3, "Kr–C": 5.0, "Molière": 14.1}, "of_the_methods_but_Hartree–Fock": {"spread_in_%_of_r²SCAN's_distance": 0.4, "against_ZBL": "all stop the atoms closer together"}}, {"energy_eV": 1000, "distance_Å": {"r²SCAN": 0.568, "LDA": 0.567, "PBE0": 0.568, "ωB97M-V": 0.568, "Hartree–Fock": 0.569, "ZBL": 0.586, "Kr–C": 0.587, "Molière": 0.636}, "formulas'_errors_in_%_of_r²SCAN's_distance": {"ZBL": 3.2, "Kr–C": 3.3, "Molière": 11.9}, "of_the_methods_but_Hartree–Fock": {"spread_in_%_of_r²SCAN's_distance": 0.2, "against_ZBL": "all stop the atoms closer together"}}, {"energy_eV": 3000, "distance_Å": {"r²SCAN": 0.3961, "LDA": 0.3956, "PBE0": 0.396, "ωB97M-V": 0.3961, "Hartree–Fock": 0.396, "ZBL": 0.4041, "Kr–C": 0.405, "Molière": 0.4251}, "formulas'_errors_in_%_of_r²SCAN's_distance": {"ZBL": 2.0, "Kr–C": 2.3, "Molière": 7.3}, "of_the_methods_but_Hartree–Fock": {"spread_in_%_of_r²SCAN's_distance": 0.1, "against_ZBL": "all stop the atoms closer together"}}]}, "momentum_transfer_cross_section": {"about": "The classical scattering integral of 1 − cos θ over the impact area, at that energy in the centre-of-mass frame, by our own quadrature. A calculated curve counts only where it's positive, so the pair's attraction is left out. The nuclear stopping is the energy that the moving atom loses to one at rest, integrated over the impact area, and so is that area times half its loss in a head-on collision. It's for the elements' mean masses, and leaves out electronic stopping.", "values": [{"energy_eV": 100, "area_Å²": {"r²SCAN": 3.59, "LDA": 3.56, "PBE0": 3.6, "ωB97M-V": 3.6, "MP2": 3.59, "CCSD(T)": 3.59, "ZBL": 4.44, "Kr–C": 4.37, "Molière": 4.93}, "formulas'_errors_in_%_of_r²SCAN's_area": {"ZBL": 23.9, "Kr–C": 21.8, "Molière": 37.5}, "nuclear_stopping": {"Cu on As": {"energy_in_the_laboratory_eV": 185, "eV_Å²": {"r²SCAN": 329.0, "ZBL": 408.0}}, "As on Cu": {"energy_in_the_laboratory_eV": 218, "eV_Å²": {"r²SCAN": 388.0, "ZBL": 481.0}}}}, {"energy_eV": 300, "area_Å²": {"r²SCAN": 2.31, "LDA": 2.3, "PBE0": 2.31, "ωB97M-V": 2.31, "MP2": 2.31, "CCSD(T)": 2.31, "ZBL": 2.63, "Kr–C": 2.62, "Molière": 3.06}, "formulas'_errors_in_%_of_r²SCAN's_area": {"ZBL": 13.9, "Kr–C": 13.4, "Molière": 32.6}, "nuclear_stopping": {"Cu on As": {"energy_in_the_laboratory_eV": 554, "eV_Å²": {"r²SCAN": 636.0, "ZBL": 725.0}}, "As on Cu": {"energy_in_the_laboratory_eV": 654, "eV_Å²": {"r²SCAN": 750.0, "ZBL": 855.0}}}}, {"energy_eV": 1000, "area_Å²": {"r²SCAN": 1.27, "LDA": 1.27, "PBE0": 1.27, "ωB97M-V": 1.27, "ZBL": 1.36, "Kr–C": 1.36, "Molière": 1.62}, "formulas'_errors_in_%_of_r²SCAN's_area": {"ZBL": 7.3, "Kr–C": 7.3, "Molière": 27.3}, "nuclear_stopping": {"Cu on As": {"energy_in_the_laboratory_eV": 1848, "eV_Å²": {"r²SCAN": 1170.0, "ZBL": 1250.0}}, "As on Cu": {"energy_in_the_laboratory_eV": 2179, "eV_Å²": {"r²SCAN": 1370.0, "ZBL": 1470.0}}}}, {"energy_eV": 3000, "area_Å²": {"r²SCAN": 0.646, "LDA": 0.644, "PBE0": 0.645, "ωB97M-V": 0.646, "ZBL": 0.678, "Kr–C": 0.681, "Molière": 0.779}, "formulas'_errors_in_%_of_r²SCAN's_area": {"ZBL": 5.0, "Kr–C": 5.5, "Molière": 20.6}, "nuclear_stopping": {"Cu on As": {"energy_in_the_laboratory_eV": 5545, "eV_Å²": {"r²SCAN": 1780.0, "ZBL": 1870.0}}, "As on Cu": {"energy_in_the_laboratory_eV": 6537, "eV_Å²": {"r²SCAN": 2100.0, "ZBL": 2200.0}}}}]}, "electronic_states": {"about": "In r²SCAN. The screening is the energy as a share of the bare nuclei's repulsion. The spin is the excess of electrons with one spin over those with the other, or 2S. Where S² is well over S(S + 1), the determinant mixes several spin states, and its spin needn't be the true ground state's. Other methods' spins are given where their lowest configuration's differs. A dipole is positive if the second atom's end is. The next configuration's energy is over the lowest's, and is given only where one that was run lies within 1 eV. It has to differ in its numbers of σ, π, δ or φ electrons, or of doubly filled orbitals.", "values": [{"distance_Å": 0.25, "screening": 0.178, "electrons": "26 σ, 24 π, 12 δ", "spin": 0, "S²": 0.0, "highest_filled_level_eV": -7.35, "dipole_D": 0.24, "starts_tried": 6}, {"distance_Å": 0.3, "screening": 0.14, "electrons": "26 σ, 24 π, 12 δ", "spin": 0, "S²": 0.0, "highest_filled_level_eV": -6.98, "dipole_D": 0.22, "starts_tried": 8}, {"distance_Å": 0.35, "screening": 0.109, "electrons": "28 σ, 24 π, 10 δ", "spin": 2, "S²": 2.0, "highest_filled_level_eV": -4.36, "dipole_D": 0.67, "next_configuration_eV": 0.31, "starts_tried": 21}, {"distance_Å": 0.4, "screening": 0.0846, "electrons": "28 σ, 24 π, 10 δ", "spin": 2, "S²": 2.0, "highest_filled_level_eV": -4.09, "dipole_D": 0.87, "next_configuration_eV": 0.77, "starts_tried": 23}, {"distance_Å": 0.45, "screening": 0.0672, "electrons": "27 σ, 25 π, 10 δ", "spin": 4, "S²": 6.0, "highest_filled_level_eV": -3.47, "dipole_D": 1.74, "spin_in_other_methods": {"LDA": 2, "PBE0": 2, "ωB97M-V": 2}, "next_configuration_eV": 0.14, "starts_tried": 25}, {"distance_Å": 0.5, "screening": 0.0545, "electrons": "26 σ, 28 π, 8 δ", "spin": 0, "S²": 0.0, "highest_filled_level_eV": -2.99, "dipole_D": 4.4, "spin_in_other_methods": {"Hartree–Fock": 4}, "next_configuration_eV": 0.14, "starts_tried": 20}, {"distance_Å": 0.6, "screening": 0.0363, "electrons": "26 σ, 28 π, 8 δ", "spin": 0, "S²": 0.0, "highest_filled_level_eV": -6.68, "dipole_D": 1.8, "starts_tried": 8}, {"distance_Å": 0.7, "screening": 0.0245, "electrons": "26 σ, 28 π, 8 δ", "spin": 0, "S²": 0.0, "highest_filled_level_eV": -6.63, "dipole_D": 1.05, "starts_tried": 6}, {"distance_Å": 0.8, "screening": 0.0166, "electrons": "26 σ, 28 π, 8 δ", "spin": 0, "S²": 0.0, "highest_filled_level_eV": -7.1, "dipole_D": -0.28, "starts_tried": 8}, {"distance_Å": 0.9, "screening": 0.0109, "electrons": "26 σ, 28 π, 8 δ", "spin": 0, "S²": 0.0, "highest_filled_level_eV": -5.85, "dipole_D": -1.62, "next_configuration_eV": 0.29, "starts_tried": 11}, {"distance_Å": 1.0, "screening": 0.0071, "electrons": "27 σ, 27 π, 8 δ", "spin": 2, "S²": 2.01, "highest_filled_level_eV": -5.5, "dipole_D": 0.28, "next_configuration_eV": 0.46, "starts_tried": 11}, {"distance_Å": 1.1, "screening": 0.0047, "electrons": "27 σ, 27 π, 8 δ", "spin": 2, "S²": 2.01, "highest_filled_level_eV": -5.16, "dipole_D": -0.2, "next_configuration_eV": 0.17, "starts_tried": 11}, {"distance_Å": 1.2, "screening": 0.00311, "electrons": "28 σ, 26 π, 8 δ", "spin": 2, "S²": 2.01, "highest_filled_level_eV": -5.51, "dipole_D": -0.16, "next_configuration_eV": 0.39, "starts_tried": 11}, {"distance_Å": 1.3, "screening": 0.00201, "electrons": "28 σ, 26 π, 8 δ", "spin": 2, "S²": 2.01, "highest_filled_level_eV": -5.7, "dipole_D": -0.68, "next_configuration_eV": 0.81, "starts_tried": 10}, {"distance_Å": 1.4, "screening": 0.00125, "electrons": "28 σ, 26 π, 8 δ", "spin": 2, "S²": 2.01, "highest_filled_level_eV": -5.84, "dipole_D": -1.11, "starts_tried": 13}, {"distance_Å": 1.5, "screening": 0.000717, "electrons": "28 σ, 26 π, 8 δ", "spin": 2, "S²": 2.01, "highest_filled_level_eV": -5.74, "dipole_D": -1.45, "starts_tried": 13}, {"distance_Å": 1.6, "screening": 0.000339, "electrons": "28 σ, 26 π, 8 δ", "spin": 2, "S²": 2.01, "highest_filled_level_eV": -5.63, "dipole_D": -1.72, "starts_tried": 13}, {"distance_Å": 1.8, "screening": -0.000109, "electrons": "28 σ, 26 π, 8 δ", "spin": 2, "S²": 2.01, "highest_filled_level_eV": -5.5, "dipole_D": -2.09, "starts_tried": 17}, {"distance_Å": 2.0, "screening": -0.00031, "electrons": "28 σ, 26 π, 8 δ", "spin": 2, "S²": 2.01, "highest_filled_level_eV": -5.44, "dipole_D": -2.25, "starts_tried": 17}]}, "convergence_with_the_basis": [{"distance_Å": 0.4, "r²SCAN_eV": {"double_zeta": 2959.7, "triple_zeta": 2914.1, "quadruple_zeta": 2910.5}, "triple_over_quadruple_in_%": 0.1}, {"distance_Å": 0.8, "r²SCAN_eV": {"double_zeta": 287.9, "triple_zeta": 285.6, "quadruple_zeta": 285.3}, "triple_over_quadruple_in_%": 0.1}, {"distance_Å": 1.2, "r²SCAN_eV": {"double_zeta": 35.95, "triple_zeta": 35.66, "quadruple_zeta": 35.56}, "triple_over_quadruple_in_%": 0.3}, {"distance_Å": 1.6, "r²SCAN_eV": {"double_zeta": 3.0, "triple_zeta": 2.923, "quadruple_zeta": 2.894}, "triple_over_quadruple_in_%": 1.0}], "against_VASP": {"about": "How close VASP's PAW files can come. These are other runs than those above: r²SCAN without spin and with Fermi smearing of 0.3 eV, for the pair and its atoms, so that both codes treat spin and occupations alike. The values are free energies. VASP had its PBE-made files, a cubic box of 11 Å and the stated cutoff. Its error is against PySCF with all electrons, and includes those of its frozen cores, its overlapping spheres, its cutoff and its box, and that of PySCF's basis. The box's reached 3.5% in tests with Cs, at 3 eV. VASP's error is given as a percentage only where the all-electron repulsion is over 3 eV. A null is a run that didn't converge or finish, as VASP's may not where its spheres overlap far.", "values": [{"distance_Å": 0.9, "all_electrons_eV": 165.4, "VASP_eV": {"Cu and As at 400 eV": 77.84, "Cu_pv and As_d at 400 eV": 172.0, "Cu_sv_GW and As_sv_GW at 900 eV": 183.8}, "error_in_%": {"Cu and As at 400 eV": -52.9, "Cu_pv and As_d at 400 eV": 3.9, "Cu_sv_GW and As_sv_GW at 900 eV": 11.1}}, {"distance_Å": 1.0, "all_electrons_eV": 96.76, "VASP_eV": {"Cu and As at 400 eV": 50.92, "Cu_pv and As_d at 400 eV": 85.88, "Cu_sv_GW and As_sv_GW at 900 eV": 99.11}, "error_in_%": {"Cu and As at 400 eV": -47.4, "Cu_pv and As_d at 400 eV": -11.2, "Cu_sv_GW and As_sv_GW at 900 eV": 2.4}}, {"distance_Å": 1.1, "all_electrons_eV": 57.76, "VASP_eV": {"Cu and As at 400 eV": 35.07, "Cu_pv and As_d at 400 eV": 44.62, "Cu_sv_GW and As_sv_GW at 900 eV": 56.73}, "error_in_%": {"Cu and As at 400 eV": -39.3, "Cu_pv and As_d at 400 eV": -22.7, "Cu_sv_GW and As_sv_GW at 900 eV": -1.8}}, {"distance_Å": 1.2, "all_electrons_eV": 34.65, "VASP_eV": {"Cu and As at 400 eV": 24.62, "Cu_pv and As_d at 400 eV": 25.59, "Cu_sv_GW and As_sv_GW at 900 eV": 33.79}, "error_in_%": {"Cu and As at 400 eV": -28.9, "Cu_pv and As_d at 400 eV": -26.2, "Cu_sv_GW and As_sv_GW at 900 eV": -2.5}}, {"distance_Å": 1.3, "all_electrons_eV": 20.42, "VASP_eV": {"Cu and As at 400 eV": 16.67, "Cu_pv and As_d at 400 eV": 16.02, "Cu_sv_GW and As_sv_GW at 900 eV": 20.08}, "error_in_%": {"Cu and As at 400 eV": -18.4, "Cu_pv and As_d at 400 eV": -21.5, "Cu_sv_GW and As_sv_GW at 900 eV": -1.6}}, {"distance_Å": 1.4, "all_electrons_eV": 11.44, "VASP_eV": {"Cu and As at 400 eV": 10.3, "Cu_pv and As_d at 400 eV": 10.01, "Cu_sv_GW and As_sv_GW at 900 eV": 11.37}, "error_in_%": {"Cu and As at 400 eV": -9.9, "Cu_pv and As_d at 400 eV": -12.5, "Cu_sv_GW and As_sv_GW at 900 eV": -0.6}}, {"distance_Å": 1.5, "all_electrons_eV": 5.704, "VASP_eV": {"Cu and As at 400 eV": 5.457, "Cu_pv and As_d at 400 eV": 5.554, "Cu_sv_GW and As_sv_GW at 900 eV": 5.704}, "error_in_%": {"Cu and As at 400 eV": -4.3, "Cu_pv and As_d at 400 eV": -2.6, "Cu_sv_GW and As_sv_GW at 900 eV": 0.0}}, {"distance_Å": 1.6, "all_electrons_eV": 2.046, "VASP_eV": {"Cu and As at 400 eV": 2.011, "Cu_pv and As_d at 400 eV": 2.165, "Cu_sv_GW and As_sv_GW at 900 eV": 2.041}}, {"distance_Å": 1.8, "all_electrons_eV": -1.674, "VASP_eV": {"Cu and As at 400 eV": -1.68, "Cu_pv and As_d at 400 eV": -1.658, "Cu_sv_GW and As_sv_GW at 900 eV": -1.692}}, {"distance_Å": 2.0, "all_electrons_eV": -2.924, "VASP_eV": {"Cu and As at 400 eV": -2.922, "Cu_pv and As_d at 400 eV": -2.93, "Cu_sv_GW and As_sv_GW at 900 eV": -2.935}}, {"distance_Å": 2.2, "all_electrons_eV": -3.102, "VASP_eV": {"Cu and As at 400 eV": -3.092, "Cu_pv and As_d at 400 eV": -3.103, "Cu_sv_GW and As_sv_GW at 900 eV": -3.11}}]}, "run_times": ["a free atom's levels in PySCF, in r²SCAN and then Hartree–Fock, to choose its frozen core, 2 runs (1 atoms): 3 s each on 16 vCPUs (AMD EPYC, Intel Xeon).", "all-electron runs of a free atom in PySCF: a search of its configurations in r²SCAN, and then LDA, PBE0, ωB97M-V, Hartree–Fock, MP2 and CCSD(T), 2 runs (1 atoms): 24 to 27 s each on 16 vCPUs (AMD EPYC, Intel Xeon).", "all-electron runs of the pair at each distance in PySCF: a search of its configurations in r²SCAN, and then LDA, PBE0, ωB97M-V, Hartree–Fock, MP2 and CCSD(T) (2 atoms): 1,604 s on 32 vCPUs (AMD EPYC).", "a search of the pair's configurations, in all-electron Hartree–Fock in PySCF (2 atoms): 916 s on 16 vCPUs (AMD EPYC).", "all-electron runs of a free atom in PySCF, from each high-spin filling of its s and d orbitals: r²SCAN, LDA, PBE0, ωB97M-V, Hartree–Fock, MP2 and CCSD(T) (1 atoms): 30 s on 16 vCPUs (AMD EPYC).", "all-electron r²SCAN single points without spin in PySCF, of the pair and its atoms (2 atoms): 144 s on 16 vCPUs (AMD EPYC)."]}